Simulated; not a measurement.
{"formula": "GeI2", "space_group": "P6_3mc", "property": "spin–orbit splittings at the band edges", "method": {"name": "r²SCAN with spin–orbit coupling", "program": "dft", "known_error": "In our tests on 11 semiconductors with no atom heavier than tellurium, r²SCAN's split-off energies were typically 5% under the measured ones (in Carrier and Wei, arXiv:cond-mat/0403409), while its gaps are usually too narrow, and its spin splittings have had only one test against measurement (Sakano et al., arXiv:1205.3005)."}, "notes": ["The bands, and so the gap, were made self-consistent with spin–orbit coupling, with no atom moved.", "Coordinates of k are in the reciprocal axes of the conventional cell.", "The remaining notes are on the crystal's structure and ground state.", "The gap of a halide in r²SCAN+rVV10 is typically 25 to 35% too narrow, by our tests.", "With spin–orbit coupling a gap in r²SCAN+rVV10 is usually too narrow, so it needn't be nearer the real one than the gap without."], "structure": {"cell": {"a": 4.22, "c": 13.831}, "sites": [["Ge", "2b", "1/3", "2/3", 0], ["I", "2a", 0, 0, 0.1265], ["I", "2b", "1/3", "2/3", 0.3735]], "relaxed_in": "r²SCAN+rVV10", "starting_structure": "a calculated one from the Materials Cloud three-dimensional crystals database, as copied in the data set Massive Atomic Diversity"}, "values": {"r²SCAN_gap_without_the_coupling_eV": 2.22, "r²SCAN_gap_with_the_coupling_eV": 2.08, "valence_top_at": "near k = (0.06, 0, 0)", "conduction_bottom_at": "Γ", "valence_spin_splitting_meV": 8, "valence_spin_splitting_coefficient_α_eV_Å": "under 0.05", "conduction_spin_splitting_meV": 0, "conduction_spin_splitting_coefficient_α_eV_Å": "under 0.05"}, "measured": ["Measured on GeI2 (P-3m1): band gap 2.59 eV (optical measurement)."], "ground_state": {"method": "r²SCAN+rVV10", "program": "dft", "energy_above_hull_meV_per_atom": 0, "magnetic_order": "none"}, "notes_on_the_results": {"notes": ["Without the coupling, neither edge is a threefold level that lies clear of the other bands, so no split-off energy is given.", "Spins at the valence edge: the band's two branches lie 8.2 meV apart. The edge lies 0.096 Å⁻¹ from Γ, where time reversal makes them meet, and 7.0 meV higher than the band there. Near Γ they have no splitting that is linear in k, or one with a coefficient under 0.05 eV Å. The fit gives about 0.046, which is too small to be resolved here.", "Spins at the conduction edge: the band's two branches lie within 1 meV of each other. Near Γ they have no splitting that is linear in k, or one with a coefficient under 0.05 eV Å. The fit gives about 0.035, which is too small to be resolved here."]}, "run_times": {"this_property": ["r²SCAN single point, 2 runs (6 atoms): 8 s (72 k-points) and 10 s (243 k-points) on 4 vCPUs (AMD EPYC).", "r²SCAN single point with band energies, 2 runs (6 atoms, 72 k-points): 7 s (bands at 13 k-points) and 13 s (bands at 47 k-points) on 4 vCPUs (AMD EPYC).", "r²SCAN+SOC single point with band energies (6 atoms, 72 k-points, with a search for the band edges over many further k-points): 25 s on 16 vCPUs (AMD EPYC).", "Together these used 9.2 vCPU-minutes."]}}